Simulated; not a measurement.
{"title": "Ligand's decomposition on a metal, on bare Pt(111): first OH is adsorbed alone; and in this step it breaks at its O–H bond", "sort": "ligand's decomposition on a metal", "process": "Steps of this sort occur in chemical vapour and atomic layer deposition. These molecules and this surface are one of many combinations that were calculated for comparison, and need not be a working process.", "equation": "OH* → O* + H*", "notation": "A star marks what is bound to the surface.", "surface": "bare Pt(111), carrying the product of H₂O → OH* + H", "molecules": ["H₂O, water"], "series": [{"series": "on several surfaces: first OH is adsorbed alone; and in this step it breaks at its O–H bond", "what_changes": "the surface", "here": "bare Pt(111)"}], "method": {"slab": "The slab was cut from the bulk crystal, with 4 atomic layers. The lowest 2 are held at the bulk's places. The cell has r²SCAN+rVV10's own lattice constants. For this record DFT relaxed all but the 32 held atoms of the slab's 66 (Pt₆₄HO), in a periodic cell of 11.10 by 11.10 Å at 120° (1.07 nm²) that is 22.5 Å high.", "dft": "Plane-wave PAW DFT in our DFT code, with a cutoff of 570 eV (around which the plane waves fade out), a 3×3 mesh of k-points centred on Γ, Gaussian smearing of 0.2 eV and a dipole correction. Structures were converged on r²SCAN+rVV10's own forces, to 0.03 eV/Å unless a doubt says otherwise, by our optimiser, in which a learned potential only chooses the next point. Each energy is then a single point with a search for lower electronic states, magnetic ones included. The values in rev-vdW-DF2 and RPBE are such single points on r²SCAN+rVV10's structures, and not those methods' own minima or saddles. RPBE has no dispersion term, so can put a state that dispersion binds, as it does a large adsorbed molecule, far too high.", "search": "Paths were searched with the potential PET-MAD (PET-MAD-S 1.6, learned from r²SCAN without spin), with D3(BJ) added. From 3 choices of reacting atoms it relaxed 192 poses with the bonds half made, tried to climb from 4 of them to saddles, and drove the bonds from 20 other starts, and found 22 paths, repeats included. The choices were of these sorts: with the ligand's H brought to a Pt atom bonded to one O and nine Pt; with the ligand's H brought to a Pt atom bonded to nine Pt. A second learned potential made 120 further searches for saddles. 5 of the lowest paths were then tried in DFT. The record gives one that runs downhill from the gas if there is one, and otherwise the lowest, preferring those without side reactions. Each saddle has a negative curvature in DFT, and was followed down on both sides. A lower path, or another reaction altogether, may exist.", "zero_point_terms": "They are harmonic, from the vibrations of 4 atoms at and around the reacting bonds, with all the others held. Each is for r²SCAN+rVV10's own states, and needn't suit a method whose value is between others.", "warnings": "The optimiser's points go through the program's interface for dynamics, which can warn of a trajectory's energy whenever the search jumps to an unrelated structure. A real change of electronic state at a given structure shows against its single point, and is then listed as a doubt."}, "known_errors": ["This sort of step hasn't been checked against measurements. Where 17 of our saddles' energies from the gas were set against experiments, mostly for small molecules on silicon and metals, r²SCAN+rVV10 was off by 0.38 eV on average (70% of their mean size), and too low in 16. On the same structures the error was 0.30 eV (55%) in rev-vdW-DF2, 0.28 eV (51%) in RPBE.", "In 97 random steps of this kind, searched with one potential, a second search with twice the tries found a path more than 0.1 eV lower, or one with no barrier, in 16, where barriers averaged 0.9 eV. Three slower ones hadn't ended, and neither search can find a mechanism that wasn't among its routes.", "On our structures, mostly of non-metals, VASP's single points repeated 133 of r²SCAN+rVV10's barriers to 0.008 eV on average (1% of their mean size), and 159 reaction energies to 0.012 eV (1%). A finer k-mesh moved such values by under 0.01 eV on average (under 1%), and by 0.17 eV at most.", "Energies are electronic ones, extrapolated to no smearing, with no zero-point, thermal or entropy terms and no spin–orbit coupling. They hold for this slab and coverage, and the slab's size wasn't varied for this case."], "doubts": ["Some of these results are doubtful; see the notes after them."], "reacting_bonds": {"site_and_mechanism": "with the ligand's H brought to a Pt atom bonded to one O and nine Pt", "bonds_to_break": ["O65–H66"], "pairs_that_the_search_drew_together": ["H66–Pt60"], "bonds_free_to_break_or_stay": ["O65–Pt57", "O65–Pt60"]}, "outcome": "One saddle was found on the path.", "values": [{"quantity": "barrier", "definition": "The energy of the saddle less that of the surface before the step.", "eV": {"r²SCAN+rVV10": 1.07, "rev-vdW-DF2": 0.97, "RPBE": 1.0}, "agreement": "The slab's 2 methods with dispersion span 0.10 eV, or 9% of r²SCAN+rVV10's value.", "zero_point_term_to_add_eV": {"r²SCAN+rVV10": -0.16}}, {"quantity": "reverse barrier", "definition": "The energy of the saddle less that of the path's end.", "eV": {"r²SCAN+rVV10": 0.85, "rev-vdW-DF2": 0.68, "RPBE": 0.59}, "agreement": "The slab's 2 methods with dispersion span 0.17 eV, or 20% of r²SCAN+rVV10's value.", "zero_point_term_to_add_eV": {"r²SCAN+rVV10": -0.05}}, {"quantity": "reaction energy", "definition": "The energy of the path's end less that of the surface before the step. It's negative where the step releases energy. The product is the minimum in which this path ends, and may not be the lowest.", "eV": {"r²SCAN+rVV10": 0.22, "rev-vdW-DF2": 0.29, "RPBE": 0.41}, "agreement": "The slab's 2 methods with dispersion agree on the sign, and span 0.07 eV, or 32% of r²SCAN+rVV10's value. RPBE, without dispersion, has the same sign as r²SCAN+rVV10.", "zero_point_term_to_add_eV": {"r²SCAN+rVV10": -0.11}}, {"quantity": "reaction energy to the lowest product found", "definition": "The same equation's energy, to the lowest product of a separate search over sites and conformers, which a learned potential proposed and DFT relaxed. No path to that product was calculated. This case's series take this value. Its route or site, before it relaxed: with the ligand's H brought to a Pt atom bonded to nine Pt. In it O65 is bonded to Pt61, Pt60 and Pt57; H66 is bonded to Pt56.", "eV": {"r²SCAN+rVV10": -0.04, "rev-vdW-DF2": 0.03, "RPBE": 0.13}, "agreement": "The slab's 2 methods with dispersion lie on both sides of zero, and span 0.07 eV. RPBE, without dispersion, has the opposite sign to r²SCAN+rVV10."}], "rate_constants": {"about": "log₁₀ of rates in s⁻¹ over one saddle at one site, by harmonic transition-state theory. Each takes its method's energies, and r²SCAN+rVV10's quantum vibrations of the atoms that the zero-point terms cover, with those under 50 cm⁻¹ raised to that. The spread is that of the methods with dispersion. It isn't the whole error, since tunnelling, other paths, anharmonic motion and the other atoms' entropy are left out. None is given where a barrier is too low for the theory, or from a molecule that the method binds by under 3kT. They haven't been checked against measurements, and aren't rates of growth or etching.", "tables": [{"of": "From the surface before the step over the saddle.", "rates": [{"celsius": 100, "log10_per_second": {"r²SCAN+rVV10": 0.5, "rev-vdW-DF2": 1.8, "RPBE": 1.4}, "spread_in_decades": 1.3}, {"celsius": 200, "log10_per_second": {"r²SCAN+rVV10": 3.1, "rev-vdW-DF2": 4.2, "RPBE": 3.9}, "spread_in_decades": 1.1}, {"celsius": 300, "log10_per_second": {"r²SCAN+rVV10": 4.9, "rev-vdW-DF2": 5.7, "RPBE": 5.5}, "spread_in_decades": 0.8}, {"celsius": 400, "log10_per_second": {"r²SCAN+rVV10": 6.1, "rev-vdW-DF2": 6.8, "RPBE": 6.6}, "spread_in_decades": 0.7}]}, {"of": "Backwards from the path's end over the saddle.", "rates": [{"celsius": 100, "log10_per_second": {"r²SCAN+rVV10": 2.1, "rev-vdW-DF2": 4.4, "RPBE": 5.6}, "spread_in_decades": 2.3}, {"celsius": 200, "log10_per_second": {"r²SCAN+rVV10": 4.4, "rev-vdW-DF2": 6.2, "RPBE": 7.2}, "spread_in_decades": 1.8}, {"celsius": 300, "log10_per_second": {"r²SCAN+rVV10": 6.0, "rev-vdW-DF2": 7.4, "RPBE": 8.2}, "spread_in_decades": 1.4}, {"celsius": 400, "log10_per_second": {"r²SCAN+rVV10": 7.0, "rev-vdW-DF2": 8.3, "RPBE": 8.9}, "spread_in_decades": 1.3}]}]}, "states": {"about": "All of these are r²SCAN+rVV10's, unless a key names another method. An atom's number is its place in the cell, and a bonded neighbour is any atom within about 1.3 times the sum of the covalent radii, which at a saddle can be a mere contact. Energies count from the surface before the step, with any arriving gas far away. An imaginary wavenumber is from DFT's curvature along a direction that the optimiser's model gave, so its size is a lower limit. Stiff vibrations are the harmonic ones above 1300 cm⁻¹, of the atoms around the reacting bonds alone. A d band's centre is taken from 10 eV below the Fermi level to 5 eV above. The dipole is the whole cell's, and is positive where its positive end is on top.", "in_order": [{"state": "the surface before the step", "is": "a minimum", "energy_eV": 0.0, "lengths_Å": {"O65–H66": 0.97, "H66–Pt60": 2.57, "O65–Pt57": 2.13, "O65–Pt60": 2.13}, "stiff_vibrations_per_cm": [3686], "bonded_neighbours_Å": {"Pt57": "O65 2.13, 9 Pt at 2.69 to 2.95", "Pt60": "O65 2.13, 9 Pt at 2.69 to 2.95", "O65": "H66 0.97, Pt57 2.13, Pt60 2.13", "H66": "O65 0.97"}, "bader_charges_e": {"Pt57": 0.16, "Pt60": 0.15, "O65": -0.97, "H66": 0.58}, "work_function_eV": 5.58, "d_band_centres_from_the_fermi_level_eV": {"Pt57": -2.68, "Pt60": -2.68}, "dipole_e_Å": 0.13}, {"state": "the path's start", "is": "a minimum", "energy_eV": 0.0, "lengths_Å": {"O65–H66": 0.97, "H66–Pt60": 2.58, "O65–Pt57": 2.12, "O65–Pt60": 2.98}, "other_bonds_since_the_reactants": "Pt61–O65 formed"}, {"state": "the saddle", "is": "a saddle", "energy_eV": 1.07, "lengths_Å": {"O65–H66": 1.62, "H66–Pt60": 1.59, "O65–Pt57": 2.0, "O65–Pt60": 2.77}, "imaginary_wavenumber_per_cm": 831, "stiff_vibrations_per_cm": [1838], "bonded_neighbours_Å": {"Pt57": "O65 2.00, 9 Pt at 2.72 to 3.01", "Pt60": "H66 1.59, 9 Pt at 2.68 to 3.01", "O65": "Pt61 2.00, Pt57 2.00", "H66": "Pt60 1.59"}, "bader_charges_e": {"Pt57": 0.24, "Pt60": -0.07, "O65": -0.71, "H66": 0.19}, "work_function_eV": 5.91, "dipole_e_Å": -0.05, "other_bonds_since_the_reactants": "Pt61–O65 formed"}, {"state": "the path's end", "is": "a minimum", "energy_eV": 0.22, "lengths_Å": {"O65–H66": 2.57, "H66–Pt60": 1.55, "O65–Pt57": 2.01, "O65–Pt60": 2.07}, "stiff_vibrations_per_cm": [2261], "bonded_neighbours_Å": {"Pt57": "O65 2.01, 9 Pt at 2.69 to 3.05", "Pt60": "H66 1.55, O65 2.07, 9 Pt at 2.70 to 3.05", "O65": "Pt57 2.01, Pt61 2.01, Pt60 2.07", "H66": "Pt60 1.55"}, "bader_charges_e": {"Pt57": 0.22, "Pt60": 0.21, "O65": -0.75, "H66": 0.06}, "work_function_eV": 5.76, "dipole_e_Å": 0.03, "other_bonds_since_the_reactants": "Pt61–O65 formed"}]}, "structures": {"about": "Positions in Å of the reacting groups and the atoms that hold them, with the vacuum along +z. The slab is periodic in its plane, so two bonded atoms may be printed a cell apart. The minima and saddles are r²SCAN+rVV10's.", "the path's start": "Pt57 5.51 6.55 12.85; Pt60 6.94 3.98 12.72; Pt61 8.37 6.55 12.85; O65 6.94 6.43 14.42; H66 6.94 5.52 14.78", "the saddle": "Pt57 5.50 6.59 12.90; Pt60 6.94 3.95 12.84; Pt61 8.38 6.59 12.90; O65 6.94 6.32 14.26; H66 6.94 4.69 14.24", "the path's end": "Pt57 5.44 6.47 12.83; Pt60 6.94 3.81 13.03; Pt61 8.43 6.47 12.83; O65 6.94 5.69 13.91; H66 6.94 3.17 14.44"}, "notes_on_the_results": {"doubts": ["The program warned of the electronic state or energy of the lowest product (unconfirmed nonmagnetic state).", "The program warned of the electronic state or energy of the surface before the step (unconfirmed nonmagnetic state).", "The program warned of the electronic state or energy of the path's start (unconfirmed nonmagnetic state).", "The program warned of the electronic state or energy of the saddle (unconfirmed nonmagnetic state).", "The program warned of the electronic state or energy of the path's end (unconfirmed nonmagnetic state)."]}, "run_times": ["search for the lowest product with the learned potential PET-MAD and D3(BJ), 2 runs (66 to 67 atoms): 94 to 188 s each on 16 vCPUs (AMD EPYC).", "first guesses at the step's saddles with the learned potential PET-MAD and D3(BJ), 2 runs (66 to 67 atoms): 173 to 185 s each on 16 vCPUs (AMD EPYC, Intel Xeon).", "relaxations with a learned potential, and not DFT, 2 runs (66 atoms): 4 to 11 s each on one shared H100.", "checks of the proposed structures with the learned potential PET-MAD and D3(BJ), 3 runs (66 to 67 atoms): 15 to 47 s each on 8 vCPUs (AMD EPYC).", "r²SCAN+rVV10 relaxation in our DFT code, with the learned potential PET-MAD choosing the steps, 10 runs (64 to 66 atoms): 126 to 261 s each on 16 vCPUs (AMD EPYC, Intel Xeon).", "r²SCAN+rVV10 single point in our DFT code, with a search for lower electronic states, 13 runs (64 to 66 atoms): 1,312 to 5,111 s each on 16 vCPUs (AMD EPYC, AMD EPYC 9755, Intel Xeon, Intel Xeon 6975P-C).", "r²SCAN+rVV10 relaxation of a molecule in our DFT code, with the learned potential PET-MAD choosing the steps (3 atoms): 19 s on 8 vCPUs (AMD EPYC).", "r²SCAN+rVV10 single point of a molecule in our DFT code, with a search for lower electronic states (3 atoms): 15 s on 8 vCPUs (AMD EPYC).", "search for the step's paths with the learned potential PET-MAD and D3(BJ) (66 atoms): 913 s on 16 vCPUs (AMD EPYC).", "searches for saddles and their ends with a learned potential, and not DFT, 3 runs (66 atoms): 4 to 54 s each on one shared H100.", "turning groups about their bonds, with no energies: 2 s on 4 vCPUs (AMD EPYC).", "r²SCAN+rVV10 search for saddles and their ends in our DFT code, with the learned potential PET-MAD choosing the steps (66 atoms): 2,312 s on 16 vCPUs (AMD EPYC).", "rev-vdW-DF2 single point in our DFT code, with a search for lower electronic states, 2 runs (66 atoms): 337 to 651 s each on 16 vCPUs (AMD EPYC, Intel Xeon 6975P-C).", "RPBE single point in our DFT code, with a search for lower electronic states, 2 runs (66 atoms): 285 to 441 s each on 16 vCPUs (AMD EPYC, Intel Xeon).", "rev-vdW-DF2 single points on 2 structures in our DFT code, with a search for lower electronic states (66 atoms): 1,082 s on 16 vCPUs (Intel Xeon).", "RPBE single points on 2 structures in our DFT code, with a search for lower electronic states (66 atoms): 1,853 s on 16 vCPUs (Intel Xeon).", "r²SCAN+rVV10 force constants by finite differences in our DFT code, 3 runs (66 atoms): 1,098 to 1,626 s each on 16 vCPUs (Intel Xeon, Intel Xeon 6975P-C)."]}